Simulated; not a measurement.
{"formula": "Co5RhPt6", "space_group": "Immm", "property": "relaxed structure and formation energy", "method": {"name": "r²SCAN", "program": "our DFT code", "known_error": "On magnetic metals in our tests, it missed measured formation enthalpies by 0.08 eV per atom and volumes by 2% on average. Its competing phases and elements may have used any of our builds. Put on one zero, their energies agreed within 0.13 meV per atom in nine of ten, but about one magnetic run in fifty ended in another state."}, "notes": ["A learned potential took the relaxation's first steps, and DFT finished it. No distortion of lower symmetry was looked for, except any that an order of spins or orbitals brings, so the crystal may be unstable against one.", "The values with spin–orbit coupling rest on a further run, with no atom moved and the spins started along c. All the others leave it out. In our tests on six compounds, our DFT code and VASP differed by 0.01 eV per atom on average in the coupling's effect on the formation energy.", "The hull is built from a list of measured and predicted phases of these elements, in the same method. Most of those were relaxed by a learned potential and then loosely by DFT, which in a few left the potential's cell as it was.", "In our tests the cohesive energies of 22 transition metals missed by 0.4 eV per atom on average, and a compound carries its elements' errors in proportion.", "The states at the Fermi level are averaged over about 0.1 eV.", "A label such as Co1 counts that element's sites, in the structure's order.", "The formation energy is relative to ferromagnetic fcc Co (lower in r²SCAN than its usual form), fcc Rh and fcc Pt.", "Our list of phases has no other structure of this formula, so none was compared.", "r²SCAN puts the magnetic metals Cr, Fe and Co too low in energy beside many of their compounds, so one that has been made can seem unstable, most of all where that element is among its competing phases. In our tests, the formation energies of CoSb, Co₂P, Zr₂Co, HfCo₂, FeGe, FeSi and Cr₃Si lay about 0.1 to 0.2 eV per atom above measured ones, but those of Pt's alloys with Cr or Fe (CrPt₃, FePt, FePt₃ and Fe₃Pt) lay about as far below.", "The magnetic orders were compared without spin–orbit coupling, which is strong on Rh, and can change which is lowest.", "r²SCAN can give a metal moments that are too large, or that the real one lacks, and can choose the wrong order."], "values": {"formation_energy_eV_per_atom": -0.13, "energy_above_hull_meV_per_atom": 0, "cohesive_energy_eV_per_atom": 5.39, "band_gap_eV": 0.0, "states_at_fermi_level_per_eV_per_atom": 0.5, "unenhanced_sommerfeld_coefficient_mJ_per_K2_per_mol_of_atoms": 1.19, "density_g_per_cm3": 15.85, "volume_Å3_per_atom": 13.69, "magnetic_order": "ferromagnetic", "kind_of_order_is_decided_in_this_method": true, "net_moment_μB_per_formula_unit": 13.7, "formation_energy_with_spin_orbit_eV_per_atom": -0.118, "band_gap_with_spin_orbit_eV": 0.0, "states_at_fermi_level_with_spin_orbit_per_eV_per_atom": 0.57, "dimensions_of_bonding": 3, "is_polar": false, "nearest_neighbours_Å": {"Co–Pt": 2.63, "Co–Rh": 2.67}, "neighbours": {"Co1": "8 Pt (4 at 2.63 and 4 at 2.64 Å) and 4 Co at 2.74 Å [cuboctahedron]", "Co2": "8 Pt (2 at 2.65, 2 at 2.70 and 4 at 2.73 Å), 2 Rh at 2.67 Å and 2 Co at 2.68 Å [cuboctahedron]", "Co3": "8 Pt (4 at 2.65 and 4 at 2.66 Å) and 4 Co (2 at 2.68 and 2 at 2.74 Å) [cuboctahedron]", "Rh": "4 Co at 2.67 Å and 8 Pt (4 at 2.72 and 4 at 2.75 Å) [cuboctahedron]", "Pt1": "6 Co (2 at 2.63, 2 at 2.66 and 2 at 2.70 Å), 4 Pt at 2.71 Å and 2 Rh at 2.75 Å [cuboctahedron]", "Pt2": "7 Co at 2.64 to 2.73 Å, 4 Pt (2 at 2.68 and 2 at 2.71 Å) and 1 Rh at 2.72 Å [cuboctahedron]"}, "shortest_distances_of_other_pairs_Å": {"Rh–Rh": 3.84}, "lowest_mixture_of_other_formulas": [{"formula": "CoPt2", "space_group": "I4/mmm", "share_of_atoms": 0.65, "formation_energy_eV_per_atom": -0.152, "structure_is_from": "Alexandria"}, {"formula": "Co3Pt", "space_group": "P6_3/mmc", "share_of_atoms": 0.267, "formation_energy_eV_per_atom": -0.117, "structure_is_from": "the Materials Project"}, {"formula": "Rh", "share_of_atoms": 0.083}], "energy_above_that_mixture_meV_per_atom": 0}, "structure": {"cell": {"a": 3.843, "b": 7.536, "c": 11.343}, "sites": [["Co", "2a", 0, 0, 0], ["Co", "4i", 0, 0, 0.3368], ["Co", "4j", 0.5, 0, 0.1719], ["Rh", "2d", 0.5, 0, 0.5], ["Pt", "4h", 0, 0.2608, 0.5], ["Pt", "8l", 0, 0.2428, 0.1679]], "relaxed_in": "r²SCAN", "before_relaxation": {"source": "a calculated one from the Alexandria database", "space_group": "Immm", "cell": {"a": 3.825, "b": 7.561, "c": 11.454}, "sites": [["Co", "2a", 0, 0, 0], ["Co", "4i", 0, 0, 0.3327], ["Co", "4j", 0.5, 0, 0.1691], ["Rh", "2d", 0.5, 0, 0.5], ["Pt", "4h", 0, 0.2593, 0.5], ["Pt", "8l", 0, 0.2449, 0.1679]]}}, "run_times": {"relaxation_and_ground_state": ["The learned potential PET-OMat, first guess at the structure, which DFT may not use (12 atoms): 8 s on 4 vCPUs (AMD EPYC).", "Our DFT code, r²SCAN single point, 2 runs (12 atoms): 13 s (300 k-points, light settings) and 14 s (48 k-points, spin-polarised) on 4 vCPUs (AMD EPYC).", "Our DFT code, r²SCAN single point, 38 runs (spin-polarised): from 9 s (12 atoms, 300 k-points, light settings) to 2.4 min (48 atoms, 162 k-points) on 16 vCPUs, summing to 26 min.", "Our DFT code, r²SCAN relaxation, 6 runs (spin-polarised): from 43 s (24 atoms, 120 k-points, 5 steps) to 3.5 min (48 atoms, 72 k-points, 5 steps) on 16 vCPUs (AMD EPYC), summing to 8.4 min.", "Our DFT code, r²SCAN single point with band energies (12 atoms, 648 k-points, bands at 192 k-points, spin-polarised): 42 s on 16 vCPUs (AMD EPYC).", "Our DFT code, r²SCAN single point with density of states (12 atoms, 135 k-points, 1,080-point k-mesh for the density of states, spin-polarised): 29 s on 16 vCPUs (Intel Xeon).", "Our DFT code, r²SCAN+SOC single point with density of states (12 atoms, 135 k-points, 1,080-point k-mesh for the density of states): 1.9 min on 16 vCPUs (AMD EPYC).", "Together these used 10 vCPU-hours."]}}